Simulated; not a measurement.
{"formula": "Ba5SrS6", "space_group": "C2/m", "property": "effective masses", "method": {"name": "r²SCAN+rVV10 without spin–orbit coupling or phonons, as the bare bands' conductivity masses, averaged over each edge's carriers at 300 K", "program": "The DFT code and BoltzTraP2 26.3.1", "known_error": "In our tests against HSE06 with spin–orbit coupling, r²SCAN's mean masses were 8% off for the electrons of 12 semiconductors and 13% off for the holes of nine, which were mostly too light."}, "notes": ["A carrier's mass is the harmonic mean over directions.", "The distance to the next band is the least at one k-point, among the states within 0.1 eV of the edge.", "Coordinates of k are in the reciprocal axes of the conventional cell.", "The remaining notes are on the crystal's structure and ground state.", "The gap in r²SCAN+rVV10 is typically 20 to 30% too narrow, by our tests."], "caution": "Some of these results are doubtful; see the notes after them.", "values": {"electron_mass_mₑ": 0.44, "electron_masses_by_direction_mₑ": {"along b": 0.45, "across that direction": 0.44}, "electron_density_of_states_mass_mₑ": 1.1, "effective_density_of_conduction_states_at_300_K_per_cm3": 2.8e+19, "conduction_bottom_at": "zone-boundary point k = (0.5, 0.5, −0.5)", "distance_to_the_next_conduction_band_eV": 0.56, "hole_mass_mₑ": 0.9, "hole_masses_by_direction_mₑ": {"at 14° from a": 0.88, "along b": 0.91, "at 14° from the normal to the ab plane": 0.92}, "hole_density_of_states_mass_mₑ": 2.7, "effective_density_of_valence_states_at_300_K_per_cm3": 1.1e+20, "valence_top_at": "Γ", "distance_to_the_next_valence_band_eV": 0.0}, "structure": {"cell": {"a": 7.757, "b": 13.432, "c": 7.753, "beta": 109.51}, "sites": [["Ba", "2a", 0, 0, 0], ["Ba", "4g", 0, 0.3328, 0], ["Ba", "4h", 0, 0.1666, 0.5], ["Sr", "2d", 0, 0.5, 0.5], ["S", "4i", 0.2572, 0, 0.7452], ["S", "8j", 0.2439, 0.3378, 0.7451]], "relaxed_in": "r²SCAN+rVV10", "starting_structure": "a calculated one from the Alexandria database"}, "ground_state": {"method": "r²SCAN+rVV10", "program": "dft", "energy_above_hull_meV_per_atom": 10, "magnetic_order": "none"}, "notes_on_the_results": {"notes": ["Three bands meet at the valence top.", "HSE06 puts the conduction bottom at zone-boundary point k = (0, 1, 0), so the electrons' masses may differ from these."]}, "run_times": {"this_property": ["r²SCAN+rVV10 single point with band energies, 6 runs (12 atoms, 3×3×3 k-mesh): from 10 s (bands at 46 k-points) to 24 s (bands at 279 k-points) on 16 vCPUs (AMD EPYC), summing to 1.7 min.", "BoltzTraP2, band interpolation and Boltzmann transport (12 atoms, 8 bands, 807 irreducible k-points): 27 s on 4 vCPUs (AMD EPYC).", "Together these used 29 vCPU-minutes."]}}